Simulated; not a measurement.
{"formula": "ZrTi4Te8", "space_group": "R-3m", "property": "relaxed structure and formation energy", "method": {"name": "r²SCAN+rVV10", "program": "dft", "known_error": "On compounds with a large volume per atom in our tests, it missed measured formation enthalpies by 0.06 eV per atom and volumes by 1.7% on average. Its competing phases and elements may have used any of our builds. Put on one zero, their energies agreed within 0.13 meV per atom in nine of ten, but about one magnetic run in fifty ended in another state."}, "notes": ["A learned potential took the relaxation's first steps, and DFT finished it. No distortion of lower symmetry was looked for, except any that an order of spins or orbitals brings, so the crystal may be unstable against one.", "The values with spin–orbit coupling rest on a further run, with no atom moved and the spins started along c. All the others leave it out.", "The hull is built from a list of measured and predicted phases of these elements, in the same method. Most of those were relaxed by a learned potential and then loosely by DFT, which in a few left the potential's cell as it was.", "In our tests the cohesive energies of 22 transition metals missed by 0.4 eV per atom on average, and a compound carries its elements' errors in proportion.", "The states at the Fermi level are averaged over about 0.1 eV.", "A label such as Ti1 counts that element's sites, in the structure's order.", "The formation energy is relative to ω-Zr (lower in r²SCAN+rVV10 than its usual form), ω-Ti (lower in r²SCAN+rVV10 than its usual form) and trigonal Te.", "Our list of phases has no other structure of this formula, so none was compared.", "r²SCAN+rVV10 can give a metal moments that are too large, or that the real one lacks, and can choose the wrong order."], "caution": "Some of these results are doubtful; see the notes after them.", "values": {"formation_energy_eV_per_atom": -0.842, "energy_above_hull_meV_per_atom": 71, "cohesive_energy_eV_per_atom": 4.36, "band_gap_eV": 0.0, "states_at_fermi_level_per_eV_per_atom": 0.44, "unenhanced_sommerfeld_coefficient_mJ_per_K2_per_mol_of_atoms": 1.04, "density_g_per_cm3": 6.16, "volume_Å3_per_atom": 27.03, "magnetic_order": "ferromagnetic", "kind_of_order_is_decided_in_this_method": false, "net_moment_μB_per_formula_unit": 2.85, "formation_energy_with_spin_orbit_eV_per_atom": -0.836, "band_gap_with_spin_orbit_eV": 0.0, "states_at_fermi_level_with_spin_orbit_per_eV_per_atom": 0.44, "dimensions_of_bonding": 3, "is_polar": false, "nearest_neighbours_Å": {"Ti–Te": 2.75, "Zr–Te": 2.85}, "neighbours": {"Zr": "6 Te at 2.85 Å [ZrTe₆ octahedron]", "Ti1": "6 Te at 2.75 Å [TiTe₆ octahedron]", "Ti2": "6 Te (2 at 2.79 and 4 at 2.83 Å) [TiTe₆ octahedron]", "Te1": "3 Ti at 2.79 Å", "Te2": "3 Ti (1 at 2.75 and 2 at 2.83 Å) and 1 Zr at 2.85 Å"}, "shortest_distances_of_other_pairs_Å": {"Ti–Ti": 3.91}, "lowest_mixture_of_other_formulas": [{"formula": "Ti5Te8", "space_group": "C2/m", "share_of_atoms": 0.75, "formation_energy_eV_per_atom": -0.867, "structure_is_from": "the Materials Project"}, {"formula": "Zr4TiTe8", "space_group": "C2/m", "share_of_atoms": 0.25, "formation_energy_eV_per_atom": -1.052, "structure_is_by_analogy": true}], "energy_above_that_mixture_meV_per_atom": 71}, "structure": {"cell": {"a": 7.811, "c": 19.954}, "sites": [["Zr", "3a", 0, 0, 0], ["Ti", "3b", 0, 0, 0.5], ["Ti", "9d", 0.5, 0, 0.5], ["Te", "6c", 0, 0, 0.2486], ["Te", "18h", 0.1621, 0.8379, 0.5835]], "relaxed_in": "r²SCAN+rVV10", "before_relaxation": {"source": "a calculated one from the Alexandria database", "space_group": "R-3m", "cell": {"a": 7.801, "c": 20.18}, "sites": [["Zr", "3a", 0, 0, 0], ["Ti", "3b", 0, 0, 0.5], ["Ti", "9d", 0.5, 0, 0.5], ["Te", "6c", 0, 0, 0.2484], ["Te", "18h", 0.1613, 0.8387, 0.5835]]}}, "notes_on_the_results": {"notes": ["Through its 6 Te, Zr shares edges with 6 Ti, and corners with 6 Ti. Through its 6 Te, Ti1 shares edges with 6 Ti, and corners with 6 Zr. Through its 6 Te, Ti2 shares edges with 2 Zr and 6 Ti.", "The magnetic order is undecided, since the lowest states are too close to rank with confidence."]}, "run_times": {"relaxation_and_ground_state": ["The learned potential PET-MAD, first guess at the structure, which DFT may not use (13 atoms): 12 s on 4 vCPUs (AMD EPYC).", "r²SCAN+rVV10 single point, 2 runs (13 atoms): 7 s (98 k-points, light settings) and 12 s (3×3×3 k-mesh, spin-polarised) on 4 vCPUs (AMD EPYC).", "r²SCAN+rVV10 single point, 15 runs (spin-polarised): from 6 s (13 atoms, 98 k-points, light settings) to 86 s (52 atoms, 64 k-points, light settings) on 16 vCPUs, summing to 6.5 min.", "r²SCAN+rVV10 relaxation, 3 runs (spin-polarised): from 10 s (13 atoms, 5×5×5 k-mesh, 5 steps) to 26 s (26 atoms, 64 k-points, 5 steps) on 16 vCPUs (AMD EPYC), summing to 47 s.", "r²SCAN+rVV10 single point (26 atoms, 64 k-points, spin-polarised, light settings): 73 s on 16 vCPUs (AMD EPYC).", "r²SCAN+rVV10 single point with band energies (13 atoms, 400 k-points, bands at 90 k-points, spin-polarised): 29 s on 16 vCPUs (AMD EPYC).", "r²SCAN+rVV10 single point with density of states (13 atoms, 4×4×4 k-mesh, 8×8×8 k-mesh for the density of states, spin-polarised): 11 s on 16 vCPUs (AMD EPYC).", "r²SCAN+rVV10+SOC single point with density of states (13 atoms, 4×4×4 k-mesh, 8×8×8 k-mesh for the density of states): 94 s on 16 vCPUs (Intel Xeon).", "Together these used 2.9 vCPU-hours."]}}